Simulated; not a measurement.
{"formula": "La2AuGe3", "space_group": "Imm2", "property": "plasma frequency and Fermi velocity", "method": {"name": "r²SCAN", "program": "The DFT code and BoltzTraP2 26.3.1", "known_error": "In our tests on 28 metals, its plasma frequencies missed the measured ones by 13% in the median and were mostly too high, most of all in the magnets Fe and FeSn, at 1.7 and 2.6 times the measured."}, "notes": ["BoltzTraP2 interpolated the bands from 605 irreducible k-points. The sums over the Fermi surface are at 300 K, without spin–orbit coupling. The plasma frequency is Drude's, unscreened. All electrons are taken to have one mean free path λ, which isn't calculated. Correlations that make electrons heavier are left out."], "caution": "The crystal's structure or ground state is in some doubt; see the notes after the results.", "structure": {"cell": {"a": 4.401, "b": 4.414, "c": 14.771}, "sites": [["La", "2a", 0, 0, 0], ["La", "2b", 0, 0.5, 0.2557], ["Au", "2a", 0, 0, 0.5875], ["Ge", "2a", 0, 0, 0.418], ["Ge", "2b", 0, 0.5, 0.6695], ["Ge", "2b", 0, 0.5, 0.836]], "relaxed_in": "r²SCAN", "starting_structure": "a calculated one, made by putting other elements into a structure from the Materials Project or the Crystallography Open Database and relaxing it with the learned potential PET-OMat"}, "values": {"plasma_frequency_eV": 3.49, "rms_fermi_velocity_1e5_m_per_s": 4.56, "resistivity_times_mean_free_path_1e-16_ohm_m2": 20.2, "lowest_plasma_frequency_eV": 2.83, "highest_plasma_frequency_eV": 4.07, "resistivity_times_mean_free_path_along_best_axis_1e-16_ohm_m2": 14.4, "resistivity_times_mean_free_path_along_worst_axis_1e-16_ohm_m2": 31.7}, "ground_state": {"method": "r²SCAN", "program": "dft", "energy_above_hull_meV_per_atom": 11, "magnetic_order": "none"}, "notes_on_the_results": {"notes": ["The plasma frequency is 4.07 eV along a, 3.48 along b and 2.83 along c, with a root mean square of 3.49. On their own k-mesh, these sums have 0.54 states per eV and atom at the Fermi level.", "The resistivity times λ is 14.4 × 10⁻¹⁶ Ω m² along a, 21.0 along b and 31.7 along c, with a harmonic mean of 20.2.", "The remaining notes are on the crystal's structure and ground state.", "The crystal lies 11 meV per atom above another structure of this formula, one from Alexandria in space group C2/m."]}, "run_times": {"this_property": ["r²SCAN single point with band energies (6 atoms, 336 k-points, bands at 98 k-points): 45 s on 4 vCPUs (AMD EPYC).", "r²SCAN single point with band energies, 4 runs (6 atoms, 336 k-points): from 16 s (bands at 278 k-points) to 29 s (bands at 320 k-points) on 16 vCPUs (AMD EPYC), summing to 99 s.", "BoltzTraP2, band interpolation and Boltzmann transport, 3 runs (6 atoms, 3 bands): from 5 s (98 irreducible k-points) to 6 s (605 irreducible k-points) on 4 vCPUs (AMD EPYC), summing to 17 s.", "Together these used 31 vCPU-minutes."]}}